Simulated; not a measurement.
{"formula": "NdCu3Fe4O12", "space_group": "Im-3", "property": "dielectric response", "method": {"name": "r²SCAN+U (U = 2.5 eV on Fe) finite displacements for the vibrations and the Born charges, by forces and Berry phases, and HSE06 perturbation theory for the electronic permittivity, at 0 K, in its magnetic order", "program": "our DFT code", "known_error": "In our tests of this method on magnetic insulators in which HSE06 gave a value, most of them with a U, the electronic permittivity was typically 5% from the measured one (12 crystals, whose mean errors reached 10%), and the static one typically 7% (15, many measured at room temperature, whose mean errors reached 21%), but no tested crystal had 4f in the core."}, "notes": ["Perturbation theory here doesn't take r²SCAN with spin, so the electronic permittivity is HSE06's, on the same structure.", "The indices and the reflectance, at normal incidence, hold well below the gap and above the vibrations, and the polarisability is by Clausius and Mossotti's relation.", "Tensors have x along a and y in the plane of a and b, and a Born tensor is that of the atom at its site's listed position, with a row for each direction of the field.", "The listed frequencies are harmonic, at Γ and transverse, with each degenerate set given once. Stability away from Γ wasn't calculated.", "The remaining notes are on the crystal's structure and ground state.", "The measured crystal that matches it was made under high pressure, and may be only metastable at normal pressure.", "Nd is calculated as trivalent, with its 4f electrons held in the core, so their moment and levels are left out. Its PAW file is pslibrary's, regenerated with an added f projector that was set by agreement with VASP.", "In our tests on oxides, the gap in r²SCAN with a U missed measured ones by 0.5 eV on average, and was about as often too wide as too narrow.", "r²SCAN+U can choose the wrong magnetic order, or give one to a crystal that really has none."], "caution": "Some of these results are doubtful; see the notes after them.", "values": {"static_permittivity": 21.2, "electronic_permittivity": 7.64, "ionic_permittivity": 13.5, "refractive_index": 2.76, "principal_refractive_indices": [2.763, 2.763, 2.763], "birefringence": 0.0, "reflectance_below_the_gap": 0.22, "electronic_polarisability_Å3_per_formula_unit": 33.3, "static_permittivity_tensor": [[21.2, 0, 0], [0, 21.2, 0], [0, 0, 21.2]], "electronic_permittivity_tensor": [[7.64, 0, 0], [0, 7.64, 0], [0, 0, 7.64]], "born_charges_e": [{"site": "Nd", "mean": 4.34}, {"site": "Cu", "mean": 2.02, "tensor": [[3.28, 0, 0], [0, 1.25, 0], [0, 0, 1.54]]}, {"site": "Fe", "mean": 4.53, "tensor": [[4.53, -0.79, 0.29], [0.29, 4.53, -0.79], [-0.79, 0.29, 4.53]]}, {"site": "O", "mean": -2.38, "tensor": [[-3.06, 0, 0], [0, -1.73, 0.64], [0, 0.83, -2.34]]}], "infrared_active_frequencies_cm-1": [108, 152, 179, 232, 286, 311, 341, 415, 483, 582, 597], "permittivity_that_each_adds": [2.12, 0.41, 0.07, 1.71, 4.12, 0.02, 0.09, 0.82, 4.04, 0.06, 0.06], "other_optical_frequencies_cm-1": [161, 212, 257, 362, 425, 466, 471, 478, 501, 560, 583, 594], "highest_polar_longitudinal_frequency_cm-1": 648}, "structure": {"cell": {"a": 7.401}, "sites": [["Nd", "2a", 0, 0, 0], ["Cu", "6b", 0, 0.5, 0.5], ["Fe", "8c", 0.25, 0.25, 0.25], ["O", "24g", 0, 0.1664, 0.3112]], "relaxed_in": "r²SCAN+U (U = 2.5 eV on Fe)", "starting_structure": "a measured one from the Crystallography Open Database"}, "ground_state": {"method": "r²SCAN+U", "program": "our DFT code", "energy_above_hull_meV_per_atom": 0, "magnetic_order_without_4f_moments": "antiferromagnetic"}, "notes_on_the_results": {"notes": ["Of the 13.5 that the ions add to the mean permittivity, 4.12 comes from the vibration at 286 cm⁻¹ (kinetic energy 48% Fe and 43% O), 4.04 from that at 483 cm⁻¹ (86% O) and 2.12 from that at 108 cm⁻¹ (64% Nd, 18% Fe and 11% Cu). The polar vibrations' mean frequency, weighted by what each adds and taken over inverse squares, is 210 cm⁻¹.", "The lowest optical vibration's kinetic energy is 64% Nd, 18% Fe and 11% Cu, and the highest one's 87% O and 13% Cu.", "Where the gap without exact exchange is narrow or closed, as it is here, HSE06's electronic permittivity can be far off.", "Whether it has a gap depends on its magnetic state, since it is a metal in at least one other that was tried.", "The structure's symmetry forbids piezoelectricity.", "A comparison in PBEsol, with a U of 3.5 eV on Fe, on the crystal relaxed again, gave no result. One of its runs stopped before its end. That relaxation, and any run in PBEsol with phonons or Berry phases, count in this record's times, but not in its values."]}, "run_times": {"this_property": ["Our DFT code, r²SCAN+U finite-difference Γ-point phonons with their ground state (40 atoms, 54 k-points, spin-polarised): 20 min on 16 vCPUs (Intel Xeon).", "Our DFT code, r²SCAN+U single point with Berry-phase polarisation, 9 runs (40 atoms, 5×5×5 k-mesh, spin-polarised): 50 s to 5.7 min each on 16 vCPUs (Intel Xeon), summing to 27 min.", "Our DFT code, HSE06 single point (40 atoms, 3×3×3 k-mesh, spin-polarised): 6.6 min on 16 vCPUs (Intel Xeon).", "Our DFT code, HSE06 DFPT permittivity and Born charges with their ground state (40 atoms, 3×3×3 k-mesh, spin-polarised): 25 min on 32 vCPUs (Intel Xeon).", "Our DFT code, PBEsol+U single point (40 atoms, 3×3×3 k-mesh, spin-polarised): 24 s on 4 vCPUs (AMD EPYC).", "Our DFT code, PBEsol+U single point, 2 runs (40 atoms, spin-polarised): 19 s (5×5×5 k-mesh) and 25 s (128 k-points) on 16 vCPUs (AMD EPYC).", "Our DFT code, PBEsol+U relaxation (40 atoms, 54 k-points, spin-polarised, 4 steps): 89 s on 16 vCPUs (AMD EPYC).", "Our DFT code, PBEsol+U single point with band energies, 2 runs (40 atoms, 5×5×5 k-mesh, spin-polarised): 21 s (bands at 12 k-points) and 33 s (bands at 32 k-points) on 16 vCPUs (AMD EPYC).", "Our DFT code, PBEsol+U DFPT Γ-point phonons, permittivity and Born charges with their ground state, unfinished (40 atoms, 5×5×5 k-mesh, spin-polarised): 75 min on 32 vCPUs (Intel Xeon).", "Together these used 69 vCPU-hours."]}}